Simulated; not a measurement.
{"formula": "TiTaZn4", "space_group": "F-43m", "property": "orbital make-up of the electronic states", "method": {"name": "r²SCAN, with Löwdin's projections of the states", "program": "our DFT code", "known_error": "In our tests on 61 crystals, our DFT code and VASP agreed within 0.05 eV on a centre and 1 point on a share nine times in ten, but another choice of orbitals often changes a share by 10 to 60% of itself, and typically moves a centre by 0.1 eV, or by 0.3 for an early metal's d and 0.7 for a metal's p."}, "notes": ["Our DFT code projects the states on free atoms' orbitals, made orthogonal by Löwdin's method, and our own script averages over energy, so counts and shares are approximate.", "A shell's centre is the mean energy of the middle 80% of its filled states, over all its element's atoms, and its marks are the means around their 10% and 90% points. Its count includes its share of the bonds, so a formally empty shell has one too.", "In our tests against measurement (in arXiv:1505.05245 and arXiv:2007.11150), r²SCAN put the d states of Zn and Cd 1.6 to 3.2 eV too high.", "Energies are from the Fermi level, and states are counted down to −17 eV. A shell may have gaps between its marks, so its centre is a mean and needn't be a level. Weight in a distant band can pull a mark far out, and the centre too.", "Densities of states are of both spins, and are converged to about 5%, except beside narrow peaks and in dips. Those at the Fermi level are averaged over about 0.1 eV, so beside a steep edge they take in its tail.", "The rest of the states lies in shells that aren't named, such as most elements' outer s, or in no orbital, as between the atoms. Most metals' empty p shells aren't projected on, so their neighbours' counts and shares take in part of that weight.", "These states are calculated without spin–orbit coupling, which would split Ta 5d.", "The remaining notes are on the crystal's structure and ground state.", "r²SCAN can give a metal moments that are too large, or that the real one lacks, and can choose the wrong order."], "caution": "The crystal's structure or ground state is in some doubt; see the notes after the results.", "values": {"filled_shells": {"Ti 3d": {"electrons_per_atom": 3.2, "centre_eV": -1.29, "lower_mark_eV": -4.4, "upper_mark_eV": -0.3}, "Ta 5d": {"electrons_per_atom": 4.6, "centre_eV": -1.77, "lower_mark_eV": -5.6, "upper_mark_eV": -0.4}, "Zn 3d": {"electrons_per_atom": 9.9, "centre_eV": -7.58, "lower_mark_eV": -8.3, "upper_mark_eV": -7.0}}, "states_at_the_fermi_level_per_eV_per_atom": 0.5, "mean_states_per_eV_per_atom_in_ranges_from_the_fermi_level": {"−1.5 to 0 eV": 0.68, "−0.3 to 0 eV": 0.39, "0 to 0.3 eV": 0.56, "0 to 1.5 eV": 0.43}, "shares_at_the_fermi_level_percent": {"Ta 5d": 38, "Ti 3d": 33, "Zn 3d": 2, "the rest": 28}, "states_at_the_fermi_level_per_eV_per_atom_of_its_element": {"Ti 3d": 0.98, "Ta 5d": 1.14, "Zn 3d": 0.015}}, "structure": {"cell": {"a": 7.054}, "sites": [["Ti", "4a", 0, 0, 0], ["Ta", "4c", 0.25, 0.25, 0.25], ["Zn", "16e", 0.6249, 0.6249, 0.6249]], "relaxed_in": "r²SCAN", "starting_structure": "a calculated one from the Alexandria database"}, "ground_state": {"method": "r²SCAN", "program": "our DFT code", "energy_above_hull_meV_per_atom": 58, "magnetic_order": "antiferromagnetic"}, "notes_on_the_results": {"notes": ["Within 1.5 eV of the Fermi level the density of states, per eV and atom and averaged over about 0.1 eV, is highest (0.96) at −0.50 eV. It stays above half of that from −2.03 to −0.28 eV, which reaches beyond those 1.5 eV. Within 1.5 eV of the Fermi level it is lowest (0.18) at +1.05 eV.", "The remaining notes are on the crystal's structure and ground state.", "In its magnetic order, a distortion strains the crystal by up to 0.8% and shifts atoms by up to 0.03 Å, which is averaged out in the structure that is given."]}, "run_times": {"this_property": ["Our DFT code, r²SCAN single point with density of states (12 atoms, 9×9×9 k-mesh, 16×16×16 k-mesh for the density of states, spin-polarised): 1.7 min on 16 vCPUs (AMD EPYC)."]}}